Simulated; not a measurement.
{"subject": "Segregation of Al in place of Mo to the coincidence interface of tetragonal MoSi2(110) with bcc Ta(110)", "series": ["Guests in place of Mo at the coincidence interface of tetragonal MoSi2(110) with bcc Ta(110), in which the guest changes", "Al in place of Mo at the interfaces of MoSi2 (C11b), in which the other material or the faces that meet changes"], "method": "Plane-wave PAW r²SCAN, at a cutoff of 450 eV, with no spin–orbit coupling, zero-point energy or entropy. The periodic cell has 164 sites and one guest for every 1.06 nm² of the interface, 9.1 Å from its images. Its size is fixed, and its second interface, whose atoms are held, is 13.6 Å away across the MoSi2. The learned potential PET-MAD proposed forms at the interface from 30 starts. r²SCAN relaxed 4 of those forms, mostly the likeliest to be lowest. The perfect crystal, in a cell of 81 sites, was searched likewise. Throughout, the perfect crystal included, the guest replaces one Mo atom. It may prefer another sort of site, which isn't compared here. A guest beside a vacancy wasn't tried, and a large one may lie lower there. Nor was it tried on the sites of the Ta or inside that, where it may lie lower. Relaxations ran to 0.015 eV/Å, looser than the program's default, on 4 k-points with a Gaussian smearing of 0.25 eV. Each energy is a single point on 22 k-points, at a smearing of 0.15 eV, with a search for lower electronic states, extrapolated to no smearing. In those the program solves a few k-points and interpolates to the rest, which isn't its default, and the search's trials take a coarser mesh. The other cells' meshes are about as dense. The other methods are such single points on r²SCAN's lowest structures, scaled to their own volume of MoSi2: PBEsol (300 eV, lengths × 0.9978) and RPBE (300 eV, lengths × 1.0101). Neighbours are an element's atoms up to 1.25 times as far as its nearest. A segregation energy is a form's energy less that of the guest's lowest form in the perfect crystal, so a negative one means that the interface binds it. The perfect crystal's lowest form was also relaxed in r²SCAN in a cell of 432 sites. That changes its lowest energy by -0.36 eV in r²SCAN, -0.29 eV in PBEsol and -0.29 eV in RPBE, and the segregation energies count from there. Whether the guest would dissolve or precipitate isn't tested.", "known_errors": "In our tests on 6 cases at interfaces, twice the area moved the lowest segregation energy by 0.04 eV on average (8% of the mean size, and at most 0.11 eV), and the change in the work of separation by 0.07 eV on average (8% of the mean size, and at most 0.18 eV). Harder searches on other potentials found a form over 0.05 eV lower, in the bulk or at the interface, in none of 20 random cases, and on the faces in 4 of 20. None of those tests had a compound wire or SiO2. In MoSi2 and WSi2 a defect's energy can converge slowly with the cell's size. So a weak binding's sign may differ at a lower coverage. ", "lab_check": "Too few measurements could be compared to pass or fail our segregation energies at interfaces. Against the only one, a loosely measured enthalpy at Al's interface with Al₂O₃, r²SCAN bound the guest too weakly, by 57% of the measured size.", "clean_interface": {"method": "r²SCAN", "surface_cells_of_wire_and_partner": [3, 7], "angle_between_their_shortest_lattice_vectors_deg": 24.7, "wire_strain_percent": 0, "partner_principal_strains_percent": [1.4, -3.1], "wire_thickness_A": 13.6, "partner_thickness_A": 9.4, "wire_atoms_in_a_full_layer": 18, "wire_atoms_added_at_the_interface": 0, "wires_outer_layers": [{"atoms": 18, "spacing_from_the_partners_first_layer_A": 2.33}], "pairs_across_the_interface": {"Mo-Ta": {"shortest_A": 2.72, "within_3.89_A": {"pairs_per_nm2": 18.8, "mean_A": 3.07}}, "Si-Ta": {"shortest_A": 2.63, "within_3.37_A": {"pairs_per_nm2": 26.4, "mean_A": 2.77}}}, "work_of_separation_J_m2": 4.39, "work_of_parting_one_layer_within_the_wire_J_m2": 3.89, "found_by": "learned potentials' searches over translations and the number of the wire's formula units, with the lowest forms relaxed in r²SCAN. The orientation and termination were chosen, and the interface was kept sharp."}, "in_the_perfect_crystal": [{"form": "in place of Mo", "r²SCAN": {"site_without_the_guest": {"neighbours": "10 Si at a mean 2.60 Å and 4 Mo at a mean 3.20 Å", "Voronoi_volume_A3": 13.3}, "guest_to_neighbours_A": {"Si": [2.63, 2.63, 2.67, 2.67, 2.67, 2.67, 2.67, 2.67, 2.67, 2.67], "Mo": [3.2, 3.2, 3.2, 3.2]}, "guest_Voronoi_volume_A3": 14.1, "largest_move_of_the_host_A": 0.07, "guest_Bader_charge_e": 2.08}}], "at_the_interface": [{"form": "in place of Mo, 1.2 Å from the plane", "such_places_per_nm2": 3.77, "r²SCAN": {"site_without_the_guest": {"neighbours": "8 Si at a mean 2.59 Å, 3 Ta at a mean 2.99 Å and 2 Mo at a mean 3.15 Å", "Voronoi_volume_A3": 13.9}, "guest_to_neighbours_A": {"Si": [2.61, 2.61, 2.65, 2.66, 2.67, 2.71, 2.75, 2.79], "Ta": [2.77, 2.83, 3.12], "Mo": [2.97, 3.32]}, "guest_Voronoi_volume_A3": 14.6, "largest_move_of_the_host_A": 0.17, "guest_Bader_charge_e": 1.52, "segregation_energy_eV": -1.94}}, {"form": "in place of Mo, 1.2 Å from the plane (the roomiest site)", "such_places_per_nm2": 1.88, "r²SCAN": {"site_without_the_guest": {"neighbours": "8 Si at a mean 2.61 Å, 2 Ta at a mean 2.79 Å and 2 Mo at a mean 3.16 Å", "Voronoi_volume_A3": 14.0}, "guest_to_neighbours_A": {"Si": [2.57, 2.57, 2.66, 2.66, 2.72, 2.72, 2.73, 2.73], "Ta": [2.77, 2.77], "Mo": [3.04, 3.05]}, "guest_Voronoi_volume_A3": 14.5, "largest_move_of_the_host_A": 0.14, "guest_Bader_charge_e": 1.59, "segregation_energy_eV": -1.7}}, {"form": "in place of Mo, 3.4 Å from the plane", "such_places_per_nm2": 3.77, "r²SCAN": {"site_without_the_guest": {"neighbours": "10 Si at a mean 2.61 Å and 4 Mo at a mean 3.17 Å", "Voronoi_volume_A3": 13.4}, "guest_to_neighbours_A": {"Si": [2.64, 2.65, 2.65, 2.66, 2.67, 2.67, 2.68, 2.7, 2.77, 2.77], "Mo": [2.9, 3.03, 3.33, 3.33]}, "guest_Voronoi_volume_A3": 14.2, "largest_move_of_the_host_A": 0.2, "guest_Bader_charge_e": 2.02, "segregation_energy_eV": -0.8}}, {"form": "in place of Mo, 3.4 Å from the plane (the tightest site)", "such_places_per_nm2": 1.88, "r²SCAN": {"site_without_the_guest": {"neighbours": "10 Si at a mean 2.61 Å and 4 Mo at a mean 3.19 Å", "Voronoi_volume_A3": 13.4}, "guest_to_neighbours_A": {"Si": [2.63, 2.64, 2.66, 2.66, 2.68, 2.68, 2.68, 2.68, 2.74, 2.74], "Mo": [3.06, 3.06, 3.28, 3.28]}, "guest_Voronoi_volume_A3": 14.2, "largest_move_of_the_host_A": 0.17, "guest_Bader_charge_e": 2.03, "segregation_energy_eV": -0.53}}], "lowest_form": {"segregation_energy_eV": {"r²SCAN": -1.94, "PBEsol": -1.79, "RPBE": -1.74}, "agreement": "The methods agree on the sign. In r²SCAN, PBEsol and RPBE the interface binds the guest. They span 0.20 eV, or 10% of the largest."}, "cohesion": {"method": "The cell is parted between its two materials by 13 Å of vacuum, with a dipole correction, and relaxed. The change in the work of separation is the guest's energy on the faces less that in its lowest form at the interface (Rice and Wang's measure), so a positive one strengthens it and a negative one embrittles it. This is ideal brittle parting, with no plasticity, and it matters only as far as the guest gathers there. r²SCAN relaxed 2 of the potential's forms on the faces. The two materials stay joined at the cell's second interface.", "lab_check": "This sort missed its lab check, of the sign of a guest's effect on adhesion. With the guest in the lowest form that counted on either face, r²SCAN (in some cases r²SCAN+rVV10) had the right sign in 12 of 13 cases where it lowers a measured adhesion, and in 6 of 11 where it raises one (3 of 11 before we found values on oxides' faces unsound, and stopped counting them). With the guest kept on the wire's face those were 9 of 13 and 9 of 11. Most of the measurements are loose, and a bare face can be far more reactive than a real one.", "with_the_guest_on_the_face_of_the_wire": {"form": "in place of Mo, in the outermost plane of the face of MoSi2", "r²SCAN": {"site_without_the_guest": {"neighbours": "8 Si at a mean 2.59 Å and 2 Mo at a mean 3.15 Å"}, "guest_to_neighbours_A": {"Si": [2.59, 2.59, 2.72, 2.72, 2.73, 2.73, 2.73, 2.73], "Mo": [3.07, 3.08]}, "largest_move_of_the_host_A": 0.14, "guest_Bader_charge_e": 1.4, "change_in_work_function_eV": 0.15, "segregation_energy_eV": -3.28}, "change_in_work_of_separation_eV_per_guest": {"r²SCAN": -1.34, "PBEsol": -1.38, "RPBE": -1.24}, "at_this_coverage": {"r²SCAN": {"J_m2": -0.2, "percent_of_the_clean_work": -4.6}}, "agreement": "The methods agree on the sign. In r²SCAN, PBEsol and RPBE it lowers the work of separation of the interface. They span 0.14 eV, or 10% of the largest."}, "with_the_guest_on_the_face_of_the_other_material": {"form": "1.9 Å beyond the outermost plane of the face of Ta, with one Mo site left empty on the other face", "r²SCAN": {"site_without_the_guest": {"neighbours": "8 Si at a mean 2.59 Å and 2 Mo at a mean 3.15 Å"}, "guest_to_neighbours_A": {"Ta": [2.64, 2.64, 2.9, 2.91]}, "largest_move_of_the_host_A": 0.13, "guest_Bader_charge_e": 0.12, "change_in_work_function_eV": -0.23, "segregation_energy_eV": -2.36}, "change_in_work_of_separation_eV_per_guest": {"r²SCAN": -0.42, "PBEsol": -0.3, "RPBE": -0.35}, "at_this_coverage": {"r²SCAN": {"J_m2": -0.06, "percent_of_the_clean_work": -1.4}}, "agreement": "The methods agree on the sign. In r²SCAN, PBEsol and RPBE it lowers the work of this parting, which isn't the easiest. They span 0.12 eV, or 29% of the largest."}, "notes_on_the_results": {"doubts": ["The clean MoSi2 parts more easily within itself, so this isn't where the joint would break, and its own atoms may also gain by staying on the other face."]}}, "structure": {"about": "The lowest form at the interface, relaxed in r²SCAN, in Å, from the guest outwards. The interface is normal to z.", "cell": [[-4.539, 7.837, 0.0], [-9.013, -7.837, 0.0], [0.0, 0.0, 23.066]], "atoms": "Al 0.00 0.00 0.00; Si 0.01 2.61 0.09; Si 1.23 0.42 -2.27; Si -1.05 -0.87 -2.27; Si 2.44 1.05 0.08; Si -2.31 1.32 0.17; Si 0.06 -2.70 0.14; Si 2.32 -1.47 0.05; Ta 0.92 -1.17 2.33; Si -2.33 -1.54 0.15; Ta -1.70 -0.05 2.26; Mo -1.05 1.73 -2.18; Ta 1.19 1.74 2.29; Mo 1.19 -2.16 -2.22; Ta -1.38 2.79 2.38; Si 1.19 3.05 -2.23; Si -3.32 0.46 -2.17; Ta -1.95 -2.79 2.45; Si 3.48 -0.88 -2.23; Si -1.05 -3.48 -2.19; Mo 2.35 3.66 -0.06; Mo -2.22 3.79 -0.06; Mo 3.46 1.72 -2.21; Mo -4.46 -0.20 0.02; Mo 0.07 -0.22 -4.48; Mo -3.29 -2.17 -2.17; Ta 3.81 0.72 2.38; Mo 4.61 -0.27 -0.06; Ta 0.57 -3.95 2.38; Mo -2.18 -4.13 0.01; Ta 3.48 -2.15 2.34; Ta -0.23 0.89 4.72; Si 0.09 5.00 0.04; Si -1.06 4.35 -2.23; Ta -4.25 1.14 2.48; Si 0.06 2.38 -4.47; Si -2.18 1.09 -4.47; Ta -0.51 -1.91 4.76; Si 4.66 2.25 0.14; Si 2.35 1.10 -4.49; Si -2.20 -1.54 -4.48; Si 2.33 -1.53 -4.49; Si 0.09 -2.83 -4.48; Ta 2.33 -0.23 4.76; Si -4.46 -2.88 0.06; Si 0.05 -5.38 0.10; Ta 1.50 4.61 2.35; Si 1.21 -4.78 -2.21; Ta -4.56 -1.61 2.44; Ta -3.11 -0.79 4.77; Ta -2.81 2.00 4.79; Ta 4.13 3.51 2.37; Si 3.46 4.34 -2.23; Ta 2.06 -3.04 4.76; Ta 2.64 2.58 4.74; Ta 0.08 3.69 4.77; Si -5.56 -0.88 -2.20; Si 5.73 0.42 -2.22; Mo 1.21 5.64 -2.24; Mo -2.19 3.70 -4.46; Si -3.29 -4.81 -2.20; Mo 2.33 3.70 -4.48; Mo -4.43 -0.22 -4.46; Mo 4.60 -0.22 -4.48; Mo -2.17 -4.14 -4.47; Ta -2.33 -5.52 2.45; Mo -1.04 -6.10 -2.19; Si 2.36 6.17 0.14; Si 0.08 5.01 -4.48; Ta -0.85 -4.70 4.78; Si 4.58 2.39 -4.48; Si 1.20 0.43 -6.75; Si -1.04 -0.87 -6.75; Si -4.42 -2.82 -4.48; Ta -3.46 -3.58 4.78; Ta 4.92 -1.33 4.74; Mo -1.06 1.74 -6.73; Si 0.08 -5.45 -4.47; Si -2.16 -6.80 0.07; Mo 1.21 -2.18 -6.73; Ta 0.91 -1.07 7.10; Ta 5.24 1.47 4.79; Ta -1.67 0.04 7.07; Ta 1.21 1.73 7.08; Ta -5.73 0.33 4.78; Si 1.21 3.05 -6.74; Si -3.32 0.43 -6.74; Si 3.49 -0.87 -6.74; Si -1.05 -3.49 -6.75; Mo 3.47 1.74 -6.73; Ta -1.35 2.84 7.11; Ta 2.97 5.38 4.78; Mo -3.30 -2.18 -6.74; Ta -1.99 -2.74 7.07; Ta 1.88 7.43 2.38; Ta 3.78 0.63 7.11; Si 2.32 6.31 -4.48; Si -1.07 4.34 -6.74; Ta 0.60 -3.88 7.08; Ta 3.48 -2.18 7.09; Ta -4.26 1.17 7.08; Si 1.23 -4.79 -6.74; Si -2.15 -6.74 -4.47; Ta 1.51 4.54 7.11; Ta -4.60 -1.62 7.08; Si 3.45 4.35 -6.74; Si -5.55 -0.86 -6.74; Si 5.72 0.43 -6.75; Ta 4.09 3.43 7.07; Mo 1.20 5.66 -6.73; Si -3.28 -4.78 -6.75; Mo 0.07 -0.20 -8.99; Mo -1.03 -6.10 -6.74; Ta -2.33 -5.54 7.08; Si 0.07 2.39 -8.99; Si -2.18 1.11 -9.00; Si 2.34 1.09 -8.99; Si -2.18 -1.51 -9.03; Si 2.34 -1.53 -8.99; Si 0.09 -2.81 -9.00; Ta -0.22 0.81 9.50; Ta -0.58 -2.00 9.48; Ta 2.34 -0.22 9.52; Ta -3.12 -0.81 9.41; Mo -2.20 3.71 -8.99; Mo 2.34 3.68 -8.99; Mo -4.43 -0.22 -9.02; Ta -2.85 1.91 9.48; Mo 4.61 -0.24 -8.99; Mo -2.16 -4.14 -9.02; Ta 2.05 -3.11 9.50; Ta 2.64 2.66 9.50; Ta 0.07 3.70 9.52; Si 0.07 5.00 -8.99; Ta 1.83 7.35 7.07; Si 4.60 2.37 -9.00; Si -4.42 -2.85 -9.03; Si 0.09 -5.43 -9.02; Ta -0.86 -4.73 9.41; Ta -3.47 -3.55 9.41; Ta 4.91 -1.26 9.50; Ta 5.27 1.56 9.48; Ta -5.74 0.37 9.41; Si 2.33 6.29 -9.00; Si 1.18 0.50 -11.26; Ta 3.00 5.48 9.48; Mo -1.08 1.80 -11.18; Si -1.09 -0.73 -11.34; Mo 1.19 -2.12 -11.18; Si -2.15 -6.77 -9.03; Si 1.23 2.97 -11.26; Si -3.32 0.47 -11.28; Mo 3.49 1.68 -11.18; Si 3.50 -0.95 -11.26; Si -1.05 -3.45 -11.28; Mo -3.30 -2.18 -11.24; Si -1.09 4.42 -11.26; Si 1.18 -4.65 -11.34; Mo 1.23 5.59 -11.18; Si 3.51 4.20 -11.34; Si -5.54 -0.92 -11.28; Si -3.27 -4.83 -11.28; Si 5.78 0.28 -11.34; Mo -1.03 -6.10 -11.24"}, "run_times": ["relaxations with the learned potential PET-MAD, which propose the guest's sites, 3 runs (81 to 164 atoms): 62 to 171 s each on 16 vCPUs (AMD EPYC).", "r²SCAN relaxation, 13 runs (81 to 164 atoms): 60 to 1,828 s each on 8 vCPUs (AMD EPYC, AMD EPYC 9755, Intel Xeon).", "r²SCAN single point, with a search for lower electronic states, in the DFT code, 4 runs (81 atoms): 231 to 518 s each on 8 vCPUs (AMD EPYC, Intel Xeon).", "PBEsol stresses of the perfect crystal, for its lattice, in the DFT code (3 atoms): 20 s on 16 vCPUs (AMD EPYC).", "PBEsol single point, with a search for lower electronic states, in the DFT code, 4 runs (81 atoms): 78 to 136 s each on 8 vCPUs (AMD EPYC, Intel Xeon).", "RPBE stresses of the perfect crystal, for its lattice, in the DFT code (3 atoms): 19 s on 16 vCPUs (AMD EPYC).", "RPBE single point, with a search for lower electronic states, in the DFT code, 4 runs (81 atoms): 99 to 141 s each on 8 vCPUs (AMD EPYC).", "r²SCAN single point, with a search for lower electronic states, in the DFT code, 2 runs (164 atoms): 55 to 122 s each on one H200.", "r²SCAN single point, with a search for lower electronic states, in the DFT code, 8 runs (164 to 432 atoms): 52 to 109 s each on one H100.", "PBEsol single point, with a search for lower electronic states, in the DFT code, 5 runs (164 to 432 atoms): 23 to 35 s each on one H100.", "PBEsol single point, with a search for lower electronic states, in the DFT code, 2 runs (164 atoms): 21 to 28 s each on one H200.", "RPBE single point, with a search for lower electronic states, in the DFT code, 5 runs (164 to 432 atoms): 25 to 44 s each on one H100.", "RPBE single point, with a search for lower electronic states, in the DFT code, 2 runs (164 atoms): 22 to 31 s each on one H200.", "rev-vdW-DF2 stresses of the perfect crystal, for its lattice, in the DFT code (3 atoms): 36 s on 16 vCPUs (Intel Xeon).", "rev-vdW-DF2 single point, with a search for lower electronic states, in the DFT code, 2 runs (81 atoms): 112 to 273 s each on 8 vCPUs (AMD EPYC, Intel Xeon).", "r²SCAN relaxation (432 atoms): 21 s on one H100.", "rev-vdW-DF2 single point, with a search for lower electronic states, in the DFT code, 2 runs (432 atoms): 34 to 42 s each on one H100."]}